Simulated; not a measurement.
{"formula": "Rb2BaThO4", "space_group": "P2/m", "property": "spin–orbit splittings at the band edges", "method": {"name": "r²SCAN with spin–orbit coupling", "program": "dft", "known_error": "In our tests on 11 semiconductors with no atom heavier than tellurium, r²SCAN's split-off energies were typically 5% under the measured ones (in Carrier and Wei, arXiv:cond-mat/0403409), while its gaps are usually too narrow, and its spin splittings have had only one test against measurement (Sakano et al., arXiv:1205.3005)."}, "notes": ["The bands, and so the gap, were made self-consistent with spin–orbit coupling, with no atom moved.", "The crystal has an inversion, which with time reversal keeps every level twofold, so no band's spins are split.", "The remaining notes are on the crystal's structure and ground state.", "The gap in r²SCAN is typically 20 to 30% too narrow, by our tests.", "With spin–orbit coupling a gap in r²SCAN is usually too narrow, so it needn't be nearer the real one than the gap without."], "values": {"r²SCAN_gap_without_the_coupling_eV": 3.2, "r²SCAN_gap_with_the_coupling_eV": 3.08, "valence_top_at": "Γ", "conduction_bottom_at": "Γ", "valence_spin_splitting_meV": 0, "valence_spin_splitting_coefficient_α_eV_Å": 0, "conduction_spin_splitting_meV": 0, "conduction_spin_splitting_coefficient_α_eV_Å": 0}, "structure": {"cell": {"a": 6.735, "b": 3.781, "c": 6.938, "beta": 109.7}, "sites": [["Rb", "1a", 0, 0, 0], ["Rb", "1e", 0.5, 0.5, 0], ["Ba", "1f", 0, 0.5, 0.5], ["Th", "1g", 0.5, 0, 0.5], ["O", "2m", 0.2772, 0, 0.683], ["O", "2n", 0.2985, 0.5, 0.3142]], "relaxed_in": "r²SCAN", "starting_structure": "a calculated one from the Alexandria database"}, "ground_state": {"method": "r²SCAN", "program": "dft", "energy_above_hull_meV_per_atom": 10, "magnetic_order": "none"}, "notes_on_the_results": {"notes": ["Without the coupling, neither edge is a threefold level that lies clear of the other bands, so no split-off energy is given."]}, "run_times": {"this_property": ["r²SCAN+SOC single point with band energies (8 atoms, 54 k-points, with a search for the band edges over many further k-points): 13 s on 16 vCPUs (Intel Xeon)."]}}